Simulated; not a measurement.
{"title": "HF breaking the Si–Ge dimer bond of (*Ge)(*GeH)(*Si)SiH, on Si₀.₅Ge₀.₅(100)-(2×1), with one H on each dimer atom, at site 2", "sort": "cleavage of a dimer bond", "process": "chemical etching, by neutral molecules or atoms in a vacuum, with no ions, light or solvent", "equation": "(*Ge)(*GeH)(*Si)SiH + HF(g) → (*Ge)(*Si)SiHF + *GeH₂", "notation": "A star marks an atom that is bound to the rest of the solid, a dot a dangling bond, and (g) one molecule or atom in the gas.", "surface": "Si₀.₅Ge₀.₅(100)-(2×1), with one H on each dimer atom.", "molecules": ["HF, hydrogen fluoride"], "series": [{"series": "A molecule breaks one of a surface atom's bonds (the proton's relay: none; the surface: Si₀.₅Ge₀.₅(100)-(2×1), with one H on each dimer atom; the site: 2; the bond: to *GeH (a dimer bond); the atom's end groups: H; the atom's bonds to the solid: 3)", "what_changes": "the etchant", "here": "HF"}, {"series": "A molecule breaks one of a surface atom's bonds (the etchant: HF; the proton's relay: none; the surface: Si₀.₅Ge₀.₅(100)-(2×1), with one H on each dimer atom; the site: 2; the atom's end groups: H; the atom's bonds to the solid: 3; the kind of bond: one to the solid)", "what_changes": "the bond", "here": "to *GeH (a dimer bond)"}, {"series": "A molecule breaks one of a surface atom's bonds (the etchant: HF; the proton's relay: none; the surface: Si₀.₅Ge₀.₅(100)-(2×1), with one H on each dimer atom; the site: 2; the bond: to *GeH (a dimer bond); the atom's bonds to the solid: 3)", "what_changes": "the atom's end groups", "here": "H"}, {"series": "A molecule breaks one of a surface atom's bonds (the etchant: HF; the proton's relay: none; the atom's end groups: H; the atom's bonds to the solid: 3; the kind of bond: one to the solid)", "what_changes": "the surface and its site, and where an atom has unlike bonds the one that breaks", "here": "Si₀.₅Ge₀.₅(100)-(2×1), with one H on each dimer atom; site 2; (*Ge)(*GeH)(*Si)SiH; bond to *GeH (a dimer bond)"}], "method": {"slab": "The slab was cut from the bulk crystal, with 7 atomic layers and an H-capped back. The lowest 2 layers and their H are held. For this record DFT relaxed all but the 32 held atoms of the slab's 80 (Ge₂₈Si₂₈H₂₄), in a periodic cell of 11.07 by 11.07 Å at 90° (1.22 nm²) that is 25 Å high.", "dft": "Plane-wave PAW DFT, with a cutoff of 570 eV (around which the plane waves fade out), a 2×2 mesh of k-points shifted from Γ by 0.5 and 0.5 of a step, Gaussian smearing of 0.01 eV and a dipole correction. Each gas is one molecule in a box, at the same cutoff. Structures were converged on r²SCAN+rVV10's own forces, to 0.03 eV/Å unless a doubt says otherwise, by our optimiser, in which a learned potential only chooses the next point. Each energy is then a single point with a search for lower electronic states, magnetic ones included. The values in HSE06-D3(BJ), rev-vdW-DF2, RPBE and ωB97M-V are such single points on r²SCAN+rVV10's structures, and not those methods' own minima or saddles. RPBE has no dispersion term, so can put a state that dispersion binds, as it does a large adsorbed molecule, far too high.", "search": "Paths were searched with the potential PET-MAD (PET-MAD-S 1.6, learned from r²SCAN without spin), with D3(BJ) added. From 1 choice of reacting atoms it relaxed 112 poses with the bonds half made, tried to climb from 16 of them to saddles, and drove the bonds from 10 other starts, and found 24 paths, repeats included. 4 of the lowest paths were then tried in DFT. The record gives one that runs downhill from the gas if there is one, and otherwise the lowest, preferring those without side reactions. Each saddle has a negative curvature in DFT, and was followed down on both sides. A lower path, or another reaction altogether, may exist. Any barrier between the gas and the path's start wasn't searched for in DFT. Beside those counts, a second search from 36 new starts, with another learned potential, offered DFT one further path. The lowest product was also sought by a second search, from new starts.", "zero_point_terms": "They are harmonic, from the vibrations of 10 atoms at and around the reacting bonds, with all the others held.", "warnings": "The optimiser's points go through the program's interface for dynamics, which can warn of a trajectory's energy whenever the search jumps to an unrelated structure. A real change of electronic state at a given structure shows against its single point, and is then listed as a doubt."}, "known_errors": ["Where 17 saddles from the same search were set against experiments, mostly for small molecules on silicon and metals, r²SCAN+rVV10's energy from the gas was off by 0.38 eV on average (70% of their mean size), and too low in 16. Against seven measured activation energies of eliminations from silanes, halodisilanes and germanes in the gas, r²SCAN+rVV10 with zero-point terms was off by 0.18 eV on average (8%), and missed our mark on the changes between like reactions (0.28 eV off, or about 100% of their mean size). On those molecules ωB97M-V (7%) and CCSD(T) (5%) met our marks. The highest step of one atom's removal didn't predict the measured activation energies of eight whole etches of Si and SiO₂, and missed our mark. Three of those, all by halogens or their atoms, had a stage for which no path to a stable product was found, and the other five were off by 0.8 eV on average (about 80%).", "In a random 44 steps with a whole barrier, a harder search from another seed moved that by a mean 0.04 eV (3%), and lowered no highest saddle by over 0.05 eV, but in two it found only a barrier 0.3 or 0.5 eV (5 or 48%) higher. Of eight with a partial or stray path, it lowered one by 1.05 eV (75% of those barriers' mean). Of 11 with no barrier, it gave a saddle in one. ", "Energies are electronic ones, extrapolated to no smearing, with no zero-point, thermal or entropy terms and no spin–orbit coupling. They hold for this slab and coverage, and the slab's size wasn't varied for this case."], "doubts": ["The alloy is one random arrangement, with each layer half Ge and every dimer Si–Ge, whereas Ge gathers at a real face."], "reacting_bonds": {"mechanism_searched": "The reacting Si atom gains F, and the Ge atom from which it parts gains H.", "site_and_mechanism": "directly", "bonds_to_form": ["Si49–F81", "Ge52–H82"], "bonds_to_break": ["F81–H82", "Si49–Ge52"]}, "outcome": "One saddle was found on the path.", "values": [{"quantity": "barrier", "definition": "The energy of the saddle less that of the adsorbed complex. The path itself starts 0.05 eV above the latter, and no barrier between those two was calculated.", "eV": {"r²SCAN+rVV10": 1.46, "HSE06-D3(BJ)": 1.55, "rev-vdW-DF2": 1.32, "RPBE": 1.39, "ωB97M-V": 1.62}, "agreement": "The slab's 4 methods with dispersion span 0.30 eV, or 21% of r²SCAN+rVV10's value.", "zero_point_term_to_add_eV": {"r²SCAN+rVV10": -0.06}}, {"quantity": "saddle's energy from the gas", "definition": "The energy of the saddle less that of the reactants apart. It's negative where the saddle lies below the gas's level.", "eV": {"r²SCAN+rVV10": 1.23, "HSE06-D3(BJ)": 1.35, "rev-vdW-DF2": 1.13, "RPBE": 1.43, "ωB97M-V": 1.4}, "agreement": "The slab's 4 methods with dispersion agree on the sign, and span 0.27 eV, or 22% of r²SCAN+rVV10's value. RPBE, without dispersion, has the same sign as r²SCAN+rVV10.", "zero_point_term_to_add_eV": {"r²SCAN+rVV10": -0.02}}, {"quantity": "reverse barrier", "definition": "The energy of the saddle less that of the path's end.", "eV": {"r²SCAN+rVV10": 2.41, "HSE06-D3(BJ)": 2.38, "rev-vdW-DF2": 2.2, "RPBE": 2.14, "ωB97M-V": 2.63}, "agreement": "The slab's 4 methods with dispersion span 0.43 eV, or 18% of r²SCAN+rVV10's value.", "zero_point_term_to_add_eV": {"r²SCAN+rVV10": -0.04}}, {"quantity": "largest rise", "definition": "Each method's own largest rise from one state to a later one, between the reactants and the products, among the states that it calculated. In r²SCAN+rVV10 it's from the adsorbed complex to the saddle.", "eV": {"r²SCAN+rVV10": 1.46, "HSE06-D3(BJ)": 1.55, "rev-vdW-DF2": 1.32, "RPBE": 1.43, "ωB97M-V": 1.62}, "agreement": "The slab's 4 methods with dispersion span 0.30 eV, or 21% of r²SCAN+rVV10's value.", "zero_point_term_to_add_eV": {"r²SCAN+rVV10": -0.06}}, {"quantity": "adsorption energy", "definition": "The energy of the adsorbed complex less that of the reactants apart. It's negative where the gas binds, before it reacts. Only places near the reacting sites were searched.", "eV": {"r²SCAN+rVV10": -0.24, "HSE06-D3(BJ)": -0.19, "rev-vdW-DF2": -0.19, "RPBE": 0.04, "ωB97M-V": -0.21}, "agreement": "The slab's 4 methods with dispersion agree on the sign, and span 0.05 eV, or 21% of r²SCAN+rVV10's value. RPBE, without dispersion, has the opposite sign to r²SCAN+rVV10.", "zero_point_term_to_add_eV": {"r²SCAN+rVV10": 0.04}}, {"quantity": "reaction energy", "definition": "The energy of the path's end less that of the reactants apart. It's negative where the step releases energy. The product is the minimum in which this path ends, and may not be the lowest.", "eV": {"r²SCAN+rVV10": -1.19, "HSE06-D3(BJ)": -1.03, "rev-vdW-DF2": -1.07, "RPBE": -0.71, "ωB97M-V": -1.22}, "agreement": "The slab's 4 methods with dispersion agree on the sign, and span 0.19 eV, or 16% of r²SCAN+rVV10's value. RPBE, without dispersion, has the same sign as r²SCAN+rVV10.", "zero_point_term_to_add_eV": {"r²SCAN+rVV10": 0.03}}], "rate_constants": {"about": "log₁₀ of rates in s⁻¹ over one saddle at one site, by harmonic transition-state theory. Each takes its method's energies, and r²SCAN+rVV10's quantum vibrations of the atoms that the zero-point terms cover, with those under 50 cm⁻¹ raised to that. The spread is that of the methods with dispersion. It isn't the whole error, since tunnelling, other paths, anharmonic motion and the other atoms' entropy are left out. None is given where a barrier is too low for the theory, or from a molecule that the method binds by under 3kT. They haven't been checked against measurements, and aren't rates of growth or etching.", "tables": [{"of": "From the gas over the saddle. It's for a free site and an ideal gas at 1 Torr, and holds while adsorbed molecules mostly desorb again. None is given where they would mostly fill the site.", "rates": [{"celsius": 25, "log10_per_second": {"r²SCAN+rVV10": -16.9, "HSE06-D3(BJ)": -19.1, "rev-vdW-DF2": -15.3, "RPBE": -20.4, "ωB97M-V": -19.9}, "spread_in_decades": 4.6}, {"celsius": 250, "log10_per_second": {"r²SCAN+rVV10": -8.2, "HSE06-D3(BJ)": -9.4, "rev-vdW-DF2": -7.3, "RPBE": -10.2, "ωB97M-V": -9.9}, "spread_in_decades": 2.6}, {"celsius": 600, "log10_per_second": {"r²SCAN+rVV10": -3.4, "HSE06-D3(BJ)": -4.2, "rev-vdW-DF2": -2.9, "RPBE": -4.6, "ωB97M-V": -4.5}, "spread_in_decades": 1.6}]}, {"of": "From the adsorbed complex over the saddle. The molecule can desorb instead, so this doesn't rank gases by how readily they react.", "rates": [{"celsius": 25, "log10_per_second": {"r²SCAN+rVV10": -11.4, "HSE06-D3(BJ)": -12.8, "rev-vdW-DF2": -9.0, "RPBE": null, "ωB97M-V": -14.0}, "spread_in_decades": 5.0}, {"celsius": 250, "log10_per_second": {"r²SCAN+rVV10": -1.3, "HSE06-D3(BJ)": -2.1, "rev-vdW-DF2": 0.1, "RPBE": null, "ωB97M-V": -2.8}, "spread_in_decades": 2.9}]}, {"of": "Backwards from the path's end over the saddle.", "rates": [{"celsius": 25, "log10_per_second": {"r²SCAN+rVV10": -27.3, "HSE06-D3(BJ)": -26.9, "rev-vdW-DF2": -23.8, "RPBE": -22.8, "ωB97M-V": -30.9}, "spread_in_decades": 7.1}, {"celsius": 250, "log10_per_second": {"r²SCAN+rVV10": -9.9, "HSE06-D3(BJ)": -9.7, "rev-vdW-DF2": -7.9, "RPBE": -7.3, "ωB97M-V": -12.0}, "spread_in_decades": 4.1}, {"celsius": 600, "log10_per_second": {"r²SCAN+rVV10": -0.7, "HSE06-D3(BJ)": -0.5, "rev-vdW-DF2": 0.5, "RPBE": 0.9, "ωB97M-V": -1.9}, "spread_in_decades": 2.4}]}]}, "notes": ["A separate search over sites and conformers found no product of this equation alone that lies more than 0.05 eV below this path's."], "states": {"about": "All of these are r²SCAN+rVV10's, unless a key names another method. An atom's number is its place in the cell, and a bonded neighbour is any atom within about 1.3 times the sum of the covalent radii, which at a saddle can be a mere contact. Energies count from the surface before the step, with any arriving gas far away. An imaginary wavenumber is from DFT's curvature along a direction that the optimiser's model gave, so its size is a lower limit. Stiff vibrations are the harmonic ones above 1300 cm⁻¹, of the atoms around the reacting bonds alone. Bader's charges are left out where their basins were doubtful, and on a slab with covalent bonds between like atoms, where their signs can mislead. Löwdin's are on another scale, and are too positive by the electrons that their orbitals miss, as their mean shows. A slab's gap and edges are those of the whole thin slab at its k-points, surface states and underside included, so they aren't the material's own. Those points omit Γ, so they can overstate even the slab's gap, and serve only to compare states. Where a molecule has no bound empty level, its LUMO is a state of its box. The dipole is the whole cell's, and is positive where its positive end is on top.", "in_order": [{"state": "the surface before the step", "is": "a minimum", "lengths_Å": {"Si49–Ge52": 2.45}, "stiff_vibrations_per_cm": [2055, 2160], "bonded_neighbours_Å": {"Si49": "H73 1.49, Si42 2.36, Ge41 2.40, Ge52 2.45", "Ge52": "H76 1.54, Ge44 2.44, Ge45 2.45, Si49 2.45"}, "loewdin_charges_e": {"Si49": 0.2, "Ge52": 0.08, "mean of all atoms": 0.03}, "gap_eV": {"r²SCAN+rVV10": 1.68, "HSE06-D3(BJ)": 2.07}, "band_edges_from_the_vacuum_eV": {"r²SCAN+rVV10": {"highest_filled": -5.06, "lowest_empty": -3.38}, "HSE06-D3(BJ)": {"highest_filled": -5.27, "lowest_empty": -3.2}}, "dipole_e_Å": 0.01}, {"state": "the arriving gas", "is": "a molecule of HF", "lengths_Å": {"F81–H82": 0.92}, "stiff_vibrations_per_cm": [4095], "bonded_neighbours_Å": {"F81": "H82 0.92", "H82": "F81 0.92"}, "loewdin_charges_e": {"F81": -0.46, "H82": 0.53, "mean of all atoms": 0.04}, "homo_lumo_gap_eV": {"r²SCAN+rVV10": 9.73, "HSE06-D3(BJ)": 10.74}}, {"state": "the adsorbed complex", "is": "a minimum off the path, the lowest that was found with the gas whole, which may lie at another site", "energy_eV": -0.24, "lengths_Å": {"F81–H82": 0.93, "H82–H73": 1.76, "H82–Si49": 2.69}, "stiff_vibrations_per_cm": [2053, 2062, 3822], "bonded_neighbours_Å": {"Si49": "H73 1.51, Si42 2.36, Ge41 2.39, Ge52 2.45", "H73": "Si49 1.51", "F81": "H82 0.93", "H82": "F81 0.93"}, "loewdin_charges_e": {"Si49": 0.18, "H73": -0.09, "F81": -0.45, "H82": 0.49, "mean of all atoms": 0.03}, "gap_eV": {"r²SCAN+rVV10": 1.67, "HSE06-D3(BJ)": 2.06}, "dipole_e_Å": -0.01}, {"state": "the path's start", "is": "a minimum", "energy_eV": -0.18, "lengths_Å": {"Si49–F81": 3.52, "Ge52–H82": 2.71, "F81–H82": 0.93, "Si49–Ge52": 2.45}}, {"state": "the saddle", "is": "a saddle", "energy_eV": 1.23, "lengths_Å": {"Si49–F81": 2.09, "Ge52–H82": 2.05, "F81–H82": 1.01, "Si49–Ge52": 3.08}, "angles_deg": {"H82–F81–Si49": 84, "Ge52–Si49–F81": 69, "F81–H82–Ge52": 161, "Si49–Ge52–H82": 46}, "imaginary_wavenumber_per_cm": 298, "stiff_vibrations_per_cm": [1964, 2127, 2366], "bonded_neighbours_Å": {"Si49": "H73 1.50, F81 2.09, Si42 2.34, Ge41 2.39", "Ge52": "H76 1.56, Ge44 2.43, Ge45 2.44", "F81": "H82 1.01, Si49 2.09", "H82": "F81 1.01"}, "loewdin_charges_e": {"Si49": 0.46, "Ge52": -0.12, "F81": -0.39, "H82": 0.39, "mean of all atoms": 0.03}, "gap_eV": {"r²SCAN+rVV10": 1.58, "HSE06-D3(BJ)": 1.99}, "dipole_e_Å": -0.03}, {"state": "the path's end", "is": "a minimum", "energy_eV": -1.19, "lengths_Å": {"Si49–F81": 1.61, "Ge52–H82": 1.53, "F81–H82": 2.42, "Si49–Ge52": 4.29}, "stiff_vibrations_per_cm": [2071, 2138, 2160], "bonded_neighbours_Å": {"Si49": "H73 1.49, F81 1.61, Si42 2.35, Ge41 2.39", "Ge52": "H82 1.53, H76 1.54, Ge44 2.43, Ge45 2.43", "F81": "Si49 1.61", "H82": "Ge52 1.53"}, "loewdin_charges_e": {"Si49": 0.82, "Ge52": 0.18, "F81": -0.48, "H82": 0.0, "mean of all atoms": 0.03}, "gap_eV": {"r²SCAN+rVV10": 1.71, "HSE06-D3(BJ)": 2.11}, "dipole_e_Å": -0.08}]}, "structures": {"about": "Positions in Å of the reacting groups and the atoms that hold them, with the vacuum along +z. The minima and saddles are r²SCAN+rVV10's. The slab is periodic in its plane, so two bonded atoms may be printed a cell apart.", "the path's start": "Ge41 4.22 4.07 13.94; Si42 7.00 6.84 13.86; Ge44 6.82 1.42 13.92; Ge45 9.64 4.25 13.85; Si49 6.05 5.08 15.11; Ge52 7.76 3.32 15.12; H73 5.71 5.46 16.51; H76 8.16 2.98 16.58; F81 8.37 5.41 17.74; H82 8.30 4.52 17.49", "the saddle": "Ge41 4.22 4.04 13.93; Si42 7.01 6.87 13.82; Ge44 6.84 1.44 13.95; Ge45 9.62 4.21 13.87; Si49 5.71 5.45 15.16; Ge52 7.85 3.24 15.23; H73 4.79 6.32 15.96; H76 8.53 2.59 16.46; F81 6.55 5.27 17.06; H82 7.09 4.53 16.64", "the path's end": "Ge41 4.19 4.10 13.95; Si42 6.96 6.89 13.84; Ge44 6.86 1.39 13.94; Ge45 9.67 4.20 13.87; Si49 5.42 5.73 15.19; Ge52 8.43 2.67 15.29; H73 4.44 6.73 15.70; H76 9.45 1.66 15.84; F81 6.11 5.10 16.50; H82 7.80 3.36 16.49"}, "run_times": ["search for the step's paths with the learned potential PET-MAD and D3(BJ) (82 atoms): 980 s on 16 vCPUs (Intel Xeon).", "starts for a second search with the learned potential PET-MAD and D3(BJ) (82 atoms): 161 s on 8 vCPUs (Intel Xeon).", "searches for saddles and their ends with a learned potential, and not DFT (82 atoms): 39 s on one shared H100.", "single points on a second search's paths with the learned potential PET-MAD and D3(BJ) (82 atoms): 19 s on 4 vCPUs (Intel Xeon).", "r²SCAN+rVV10 relaxation, with the learned potential PET-MAD choosing the steps, 7 runs (80 to 82 atoms): 38 to 124 s each on 16 vCPUs (AMD EPYC, Intel Xeon).", "r²SCAN+rVV10 single point, with a search for lower electronic states, 10 runs (80 to 82 atoms): 70 to 244 s each on 16 vCPUs (AMD EPYC, Intel Xeon).", "r²SCAN+rVV10 relaxation of a molecule in the DFT code, with the learned potential PET-MAD choosing the steps (2 atoms): 11 s on 8 vCPUs (AMD EPYC).", "r²SCAN+rVV10 single point of a molecule in the DFT code, with a search for lower electronic states (2 atoms): 17 s on 8 vCPUs (AMD EPYC).", "r²SCAN+rVV10 search for saddles and their ends in the DFT code, with the learned potential PET-MAD choosing the steps (82 atoms): 1,078 s on 16 vCPUs (AMD EPYC).", "search for the lowest product with the learned potential PET-MAD and D3(BJ) (82 atoms): 208 s on 16 vCPUs (AMD EPYC).", "first guesses at the step's saddles with the learned potential PET-MAD and D3(BJ) (82 atoms): 240 s on 16 vCPUs (AMD EPYC).", "relaxations with a learned potential, and not DFT (82 atoms): 37 s on one shared H100.", "checks of the proposed structures with the learned potential PET-MAD and D3(BJ) (82 atoms): 18 s on 8 vCPUs (AMD EPYC).", "rev-vdW-DF2 single point of a molecule in the DFT code, with a search for lower electronic states (2 atoms): 9 s on 8 vCPUs (AMD EPYC).", "RPBE single point of a molecule in the DFT code, with a search for lower electronic states (2 atoms): 6 s on 8 vCPUs (AMD EPYC).", "HSE06-D3(BJ) single point of a molecule in the DFT code, with a search for lower electronic states (2 atoms): 12 s on 8 vCPUs (AMD EPYC).", "ωB97M-V single point of a molecule in the DFT code, with a search for lower electronic states (2 atoms): 30 s on 8 vCPUs (AMD EPYC).", "rev-vdW-DF2 single point, with a search for lower electronic states (80 atoms): 45 s on 16 vCPUs (AMD EPYC).", "RPBE single point, with a search for lower electronic states (80 atoms): 48 s on 16 vCPUs (AMD EPYC).", "HSE06-D3(BJ) single point, with a search for lower electronic states (80 atoms): 22 s on one H200.", "ωB97M-V single point, with a search for lower electronic states (80 atoms): 58 s on one H100.", "rev-vdW-DF2 single points on 3 structures in the DFT code, with a search for lower electronic states (82 atoms): 157 s on 16 vCPUs (AMD EPYC).", "RPBE single points on 3 structures in the DFT code, with a search for lower electronic states (82 atoms): 130 s on 16 vCPUs (AMD EPYC).", "HSE06-D3(BJ) single points on 3 structures in the DFT code, with a search for lower electronic states (82 atoms): 52 s on one H100.", "ωB97M-V single points on 3 structures in the DFT code, with a search for lower electronic states (82 atoms): 145 s on one H200.", "r²SCAN+rVV10 force constants by finite differences in the DFT code, 4 runs (80 to 82 atoms): 348 to 1,605 s each on 16 vCPUs (AMD EPYC, Intel Xeon).", "r²SCAN+rVV10 force constants by finite differences in the DFT code (2 atoms): 25 s on 8 vCPUs (AMD EPYC)."]}